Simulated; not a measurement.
{"property": "core-level binding energies and their shifts (XPS)", "molecule": "VO(OiPr)3", "molecule_name": "triisopropoxooxovanadium", "structure_from": "One conformer of a single free molecule, which r²SCAN+rVV10 in our DFT code relaxed from the learned potential OrbMol's. Some such vapours are largely dimers, and some of these compounds may never have been made.", "series": ["Core levels of compounds of V, as free molecules, changing the ligands"], "definition": "A binding energy is the energy that takes one electron out of that atom's core shell, with the other electrons relaxed and the nuclei held, as in the main line of an X-ray photoelectron spectrum (XPS). It counts from the vacuum level. A shift is this line less the other, so that a positive one is a higher binding energy. Its initial-state part is the change in the depth of the shell's Kohn–Sham level without a hole, and its final-state part is the rest, which is negative where the hole is better screened. Satellites, multiplets and vibrations are left out.", "method": "Plane-wave PAW DFT in VASP 6.6.1, in r²SCAN, HSE06, RPBE and PBEsol, all on that one structure, with a cutoff of 450 eV, real-space projectors, Gaussian smearing of 0.05 eV and a cube 19 Å wide, with the Coulomb kernel cut off. The PAW files are V_sv, O, C and H. Each energy is the difference of two self-consistent total energies, with and without the hole (ΔSCF). The hole is spherical and has no spin, and the rest of the core is frozen. The runs have no spin. The electron leaves the molecule. With a hole the bands' fillings are held, with few or no empty bands, so VASP's warnings of too few bands and of their order are expected. The energy is minimised until a step gains under 3 meV, or for at most 40 steps (twice, if those still gain over 30), in PBEsol from the ground state's orbitals, and then in each other functional from the last one's. That aims at the state which grows out of the ground state, though where the hole pulls an empty level down, electrons can drift into it. Charges are Bader's, from critic2, and count the hole's own. They're only a rough guide to a shift, since a hole makes its atom's basin swell, and the border between two atoms of one element moves easily.", "scale": "The calculation gives only differences, so each functional is made to match one measured line of each element, which no shift depends on: V 2p3/2 at 512.1 eV from the Fermi level in vanadium (as given by the X-Ray Data Booklet), with HSE06 made to match r²SCAN on VOCl3 gas instead; O 1s at 539.9 eV in H2O gas (as given by Ozaki et al., 2016); C 1s at 290.84 eV in CH4 gas (as given by Wang and Chong, 2025). ", "known_errors": "Our lab check was on free molecules. r²SCAN missed 90 measured shifts between two gases or two atoms of one by 0.14 eV on average, or 7% of their mean size (HSE06 by 0.16 eV, RPBE by 0.21 eV and PBEsol by 0.17 eV), and by 0.8 at most, and had the right sign in 86 of the 86 of 0.2 eV or more. That met our own marks. It didn't cover all of this molecule's elements. A transition metal's own line in a compound is less sure: r²SCAN missed 6 measured shifts of Ti, Cr, Fe and Co between gases by 0.45 eV on average, or 18% (HSE06 by 0.30 eV). The scale of V is set in a metallic crystal, and carries over to other materials less well. On such scales r²SCAN's binding energies of gases were off from measurements by -0.1 to +0.1 eV for Sn, -1.2 to -0.3 eV for Ti, -1.1 to -0.3 eV for Cr, +0.3 to +0.4 eV for Fe and +0.2 to +0.9 eV for Co (at most 0.3%), and no other element was tested. A distance between such a line and another element's has that error too, and shifts between like compounds should be surer. On the molecules by which we chose the PAW files, r²SCAN's shifts differed on average from those of all-electron PySCF, whose whole core relaxes, by 0.21 eV for V (5%; 2 molecules; 0.01 eV in the final-state part alone), 0.03 eV for O (2%; 8 molecules; 0.05 eV in the final-state part alone) and 0.05 eV for C (1%; 10 molecules; 0.03 eV in the final-state part alone). A line also depends on its structure: bonds 0.02 Å shorter moved one molecule's Hf 4f by 0.22 eV.", "lines": [{"line": "V 2p3/2", "atom": "V1", "which_is": "V bonded to 4 O", "atoms_like_it_with_itself": 1, "bond_lengths_ang": {"O": [1.59, 1.77, 1.77, 1.77]}, "binding_energy_eV": {"r²SCAN": 522.33, "HSE06": 522.51, "RPBE": 521.9, "PBEsol": 521.88}, "shifts": [{"from": "free VOCl3's V bonded to O and 3 Cl", "eV": {"r²SCAN": -2.1, "HSE06": -1.92, "RPBE": -2.06, "PBEsol": -2.04}, "initial-state_part_in_r²SCAN_eV": -1.89, "final-state_part_in_r²SCAN_eV": -0.21}], "in_r²SCAN": {"bader_charge_without_and_with_the_hole_e": [2.18, 1.88]}}, {"line": "O 1s", "atom": "O2", "which_is": "O bonded to V", "atoms_like_it_with_itself": 1, "bond_lengths_ang": {"V": [1.59]}, "binding_energy_eV": {"r²SCAN": 536.43, "HSE06": 536.54, "RPBE": 536.29, "PBEsol": 536.56}, "shifts": [{"from": "free H2O's O bonded to 2 H", "eV": {"r²SCAN": -3.47, "HSE06": -3.36, "RPBE": -3.61, "PBEsol": -3.34}, "initial-state_part_in_r²SCAN_eV": -0.09, "final-state_part_in_r²SCAN_eV": -3.38}], "in_r²SCAN": {"bader_charge_without_and_with_the_hole_e": [-0.81, -0.52]}}, {"line": "C 1s", "atom": "C3", "which_is": "C bonded to 3 H and C", "atoms_like_it_with_itself": 6, "bond_lengths_ang": {"H": [1.09, 1.09, 1.09], "C": [1.52]}, "binding_energy_eV": {"r²SCAN": 290.31, "HSE06": 290.34, "RPBE": 290.25, "PBEsol": 290.33}, "shifts": [{"from": "free CH4's C bonded to 4 H", "eV": {"r²SCAN": -0.53, "HSE06": -0.5, "RPBE": -0.59, "PBEsol": -0.51}, "initial-state_part_in_r²SCAN_eV": 0.3, "final-state_part_in_r²SCAN_eV": -0.83}], "in_r²SCAN": {"bader_charge_without_and_with_the_hole_e": [-0.02, -1.1]}}, {"line": "C 1s", "atom": "C4", "which_is": "C bonded to H, O and 2 C", "atoms_like_it_with_itself": 3, "bond_lengths_ang": {"H": [1.1], "O": [1.43], "C": [1.52, 1.52]}, "binding_energy_eV": {"r²SCAN": 291.95, "HSE06": 292.03, "RPBE": 291.82, "PBEsol": 291.98}, "shifts": [{"from": "free CH4's C bonded to 4 H", "eV": {"r²SCAN": 1.11, "HSE06": 1.19, "RPBE": 0.98, "PBEsol": 1.14}, "initial-state_part_in_r²SCAN_eV": 2.23, "final-state_part_in_r²SCAN_eV": -1.12}], "in_r²SCAN": {"bader_charge_without_and_with_the_hole_e": [0.55, -0.55]}}, {"line": "O 1s", "atom": "O5", "which_is": "O bonded to C and V", "atoms_like_it_with_itself": 3, "bond_lengths_ang": {"C": [1.43], "V": [1.77]}, "binding_energy_eV": {"r²SCAN": 536.82, "HSE06": 536.85, "RPBE": 536.67, "PBEsol": 536.93}, "shifts": [{"from": "free H2O's O bonded to 2 H", "eV": {"r²SCAN": -3.08, "HSE06": -3.05, "RPBE": -3.23, "PBEsol": -2.97}, "initial-state_part_in_r²SCAN_eV": -0.09, "final-state_part_in_r²SCAN_eV": -2.99}], "in_r²SCAN": {"bader_charge_without_and_with_the_hole_e": [-1.07, -0.66]}}], "agreement_of_the_functionals": {"shifts_whose_sign_they_agree_on": 5, "shifts_whose_sign_they_disagree_on": 0, "their_mean_span": "0.20 eV, or 10% of the shifts' mean size"}, "structure": {"about": "In Å. The atoms with lines are numbered.", "atoms": ["V1 0.00 0.00 0.00", "O2 0.68 1.12 -0.90", "C3 -2.60 2.10 -0.93", "C4 -0.08 -1.76 -2.35", "O5 1.07 -0.42 1.34", "C -1.40 2.97 1.12", "C -2.22 1.85 0.52", "O -1.53 0.61 0.64", "H -1.13 2.74 2.15", "H -0.48 3.11 0.53", "H -1.96 3.90 1.11", "H -3.14 1.71 1.11", "H -3.17 1.26 -1.33", "H -3.20 3.00 -1.01", "H -1.70 2.23 -1.53", "C 1.41 -1.73 -2.66", "C -0.88 -0.83 -3.25", "O -0.30 -1.44 -0.98", "H 1.59 -2.06 -3.68", "H 1.79 -0.71 -2.55", "H 1.95 -2.39 -1.98", "H -0.45 -2.78 -2.46", "H -0.52 0.19 -3.14", "H -1.94 -0.86 -2.98", "H -0.78 -1.13 -4.29", "C 2.33 1.50 2.08", "C 2.37 0.02 1.74", "C 3.39 -0.31 0.67", "H 3.30 1.82 2.47", "H 1.57 1.70 2.84", "H 2.11 2.09 1.19", "H 2.59 -0.55 2.65", "H 4.39 -0.05 1.01", "H 3.36 -1.37 0.43", "H 3.17 0.26 -0.24"]}, "run_times": ["the ground state of a molecule in VASP, in PBEsol and then RPBE and then r²SCAN and then HSE06 (35 atoms): 438 s on 16 vCPUs (Intel Xeon).", "a core hole of a molecule in VASP, in PBEsol and then RPBE and then r²SCAN and then HSE06, 5 runs (35 atoms): 296 to 541 s each on 16 vCPUs (AMD EPYC, Intel Xeon)."]}